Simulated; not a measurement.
{"formula": "KCaFeCl5", "space_group": "C2/c", "property": "altermagnetism and spin splitting", "method": {"name": "r²SCAN+U+rVV10 (U = 2.5 eV on Fe)", "program": "dft", "known_error": "Its classing of a given order agreed with a second analysis for all 137 antiferromagnets in our tests, so it is as sure as the calculated order and structure."}, "notes": ["These values belong to the calculated collinear order, which may well not be the real one, and another order would have others.", "The remaining notes are on the crystal's structure and ground state.", "In our tests on five chlorides and bromides, the gap in r²SCAN with a U was up to 1.5 eV too narrow.", "r²SCAN+U+rVV10 can choose the wrong magnetic order, or give one to a crystal that really has none."], "caution": "The crystal's structure or ground state is in some doubt; see the notes after the results.", "structure": {"cell": {"a": 8.661, "b": 11.808, "c": 9.582, "beta": 111.93}, "sites": [["K", "4e", 0, 0.348, 0.25], ["Ca", "4a", 0, 0, 0], ["Fe", "4e", 0, 0.6814, 0.25], ["Cl", "4e", 0, 0.0912, 0.25], ["Cl", "8f", 0.1227, 0.2085, 0.6199], ["Cl", "8f", 0.174, 0.4341, 0.9427]], "relaxed_in": "r²SCAN+U+rVV10 (U = 2.5 eV on Fe)", "starting_structure": "a calculated one from the Alexandria database"}, "values": {"is_altermagnet": false, "largest_spin_moment_within_a_sphere_μB": 3.51}, "ground_state": {"method": "r²SCAN+U+rVV10", "program": "dft", "energy_above_hull_meV_per_atom": 58, "magnetic_order": "antiferromagnetic", "kind_of_order_is_decided_in_this_method": false}, "notes_on_the_results": {"notes": ["In the calculated order, spins are parallel out to 5.37 Å, and opposed in all of the Fe–Fe pairs at 6.43 Å and in all at 7.32 Å. The real crystal's pattern can be another.", "It isn't an altermagnet, since a translation takes one spin's atoms to the other's, which makes the two spins' bands the same at every k-point. None of the orders that were searched is one.", "The remaining notes are on the crystal's structure and ground state.", "The magnetic order is undecided, since the lowest states are too close to rank with confidence.", "The gap depends on the order: in r²SCAN+U+rVV10 and on the same k-points, another state, with a net moment of 4.0 μB per formula unit, has a gap that is 0.06 eV narrower."]}}